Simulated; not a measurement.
{"formula": "C5H3N3O5", "space_group": "Pna2_1", "property": "relaxed structure and formation energy", "method": {"name": "r²SCAN+rVV10", "program": "dft", "known_error": "On molecular and organic crystals with hydrogen in our tests, none with a Hubbard U, it put 14 formation energies 0.1 eV per atom below their measured enthalpies, and made volumes 5% too small, on average. Its competing phases and elements may have used any of our builds. Put on one zero, their energies agreed within 0.13 meV per atom in nine of ten, but about one magnetic run in fifty ended in another state."}, "notes": ["The hull is built from a list of measured and predicted phases of these elements, in the same method. Most of those were relaxed by a learned potential and then loosely by DFT, which in a few left the potential's cell as it was.", "The cohesive energy is relative to free atoms, and not to free molecules.", "An organic compound can lie far above the hull and still keep, since its bonds change only over high barriers.", "The groups are judged by their atoms' distances, and leave out bonds to metals.", "A label such as C1 counts that element's sites, in the structure's order.", "The formation energy is relative to graphite, H₂ molecules, O₂ molecules and N₂ molecules.", "Our list of phases has no other structure of this formula, so none was compared.", "In a crystal of molecules, the gap in r²SCAN+rVV10 was typically 35 to 45% narrower than by G₀W₀ in our tests."], "structure": {"cell": {"a": 12.254, "b": 9.68, "c": 5.326}, "sites": [["C", "4a", 0.029, 0.2283, 0], ["C", "4a", 0.0998, 0.3384, 0.014], ["C", "4a", 0.1191, 0.1423, 0.6257], ["C", "4a", 0.1845, 0.3528, 0.841], ["C", "4a", 0.1945, 0.2567, 0.6531], ["H", "4a", 0.0121, 0.9448, 0.3176], ["H", "4a", 0.0374, 0.7874, 0.6317], ["H", "4a", 0.2413, 0.4386, 0.8536], ["O", "4a", 0.0131, 0.4082, 0.3709], ["O", "4a", 0.116, 0.054, 0.4602], ["O", "4a", 0.1534, 0.5261, 0.2461], ["O", "4a", 0.1478, 0.8624, 0.0189], ["O", "4a", 0.2178, 0.7043, 0.7817], ["N", "4a", 0.0416, 0.1367, 0.818], ["N", "4a", 0.0877, 0.4314, 0.2224], ["N", "4a", 0.2178, 0.7747, 0.9728]], "relaxed_in": "r²SCAN+rVV10", "before_relaxation": {"source": "a measured one from the Crystallography Open Database", "space_group": "Pna2_1", "cell": {"a": 12.335, "b": 9.636, "c": 5.738}, "sites": [["C", "4a", 0.0288, 0.2273, 0], ["C", "4a", 0.0979, 0.3369, 0.0148], ["C", "4a", 0.1148, 0.1449, 0.6452], ["C", "4a", 0.1796, 0.3548, 0.8508], ["C", "4a", 0.1882, 0.2622, 0.6724], ["H", "4a", 0.0043, 0.9315, 0.3246], ["H", "4a", 0.0254, 0.7849, 0.6108], ["H", "4a", 0.2276, 0.4289, 0.8627], ["O", "4a", 0.0152, 0.4048, 0.3533], ["O", "4a", 0.1127, 0.0581, 0.4897], ["O", "4a", 0.1489, 0.5279, 0.2276], ["O", "4a", 0.156, 0.869, 0.0457], ["O", "4a", 0.2289, 0.72, 0.8175], ["N", "4a", 0.0395, 0.1378, 0.8261], ["N", "4a", 0.0865, 0.4304, 0.2105], ["N", "4a", 0.2263, 0.7839, 0.9997]]}}, "values": {"formation_energy_eV_per_atom": -0.229, "energy_above_hull_meV_per_atom": 563, "cohesive_energy_eV_per_atom": 4.87, "band_gap_eV": 2.43, "gap_is_direct": false, "least_direct_gap_eV": 2.69, "density_g_per_cm3": 1.95, "volume_Å3_per_atom": 9.87, "magnetic_order": "none", "covalent_groups_of_non_metals_per_formula_unit": {"C5H3N3O5": 1}, "dimensions_of_bonding": 0, "is_polar": true, "nearest_neighbours_Å": {"H–N": 1.03, "C–H": 1.08, "O–N": 1.22, "C–O": 1.23, "C–C": 1.37}, "neighbours": {"C1": "1 H at 1.08 Å, 1 N at 1.32 Å and 1 C at 1.38 Å (N–C–C 119°)", "C2 and C5": "2 C at 1.37 to 1.45 Å and 1 N at 1.44 to 1.45 Å", "C3": "1 O at 1.23 Å, 1 N at 1.40 Å and 1 C at 1.45 Å", "C4": "1 H at 1.09 Å and 2 C at 1.37 and 1.39 Å (C–C–C 119°)", "H1": "1 N at 1.03 Å, facing 1 O at 1.82 Å (N–H···O 153°)", "H2 and H3": "1 C at 1.08 to 1.09 Å", "O1, O3, O4 and O5": "1 N at 1.22 to 1.23 Å", "O2": "1 C at 1.23 Å", "N1": "1 H at 1.03 Å and 2 C at 1.32 and 1.40 Å (C–N–C 126°)", "N2 and N3": "2 O at 1.22 to 1.23 Å (123 to 124° apart) and 1 C at 1.44 to 1.45 Å"}, "lowest_mixture_of_other_formulas": [{"formula": "C3H3O3N3", "space_group": "C2/c", "share_of_atoms": 0.75, "formation_energy_eV_per_atom": -0.711, "structure_is_from": "the Materials Project"}, {"formula": "CO2", "space_group": "Pa-3", "share_of_atoms": 0.188, "formation_energy_eV_per_atom": -1.384, "structure_is_from": "the Materials Project"}, {"formula": "C", "share_of_atoms": 0.062}], "energy_above_that_mixture_meV_per_atom": 563}, "measured": ["Measured at 298 K: a = 12.335 Å, b = 9.636 Å and c = 5.738 Å (Zhang et al., Zeitschrift für Kristallographie - New Crystal Structures 221, 183, 2006; COD 8101954). The relaxed volume is 7.4% smaller. In the measured cell, the relaxed fractional coordinates put every atom within 0.26 Å of its measured place.", "Measured: volume 10.66 Å³/atom (298 K, diffraction)."], "notes_on_the_results": {"notes": ["DFT reaches this structure both by itself and after a learned potential has taken the relaxation's first steps. No distortion of lower symmetry was looked for, except any that an order of spins or orbitals brings, so the crystal may be unstable against one.", "Its volume ends 7% smaller and its cell's c ends 7% shorter than in the measured structure from which it began. The calculation leaves out thermal and zero-point expansion.", "The strongest bonds, judged by their lengths, form separate C₅H₃O₅N₃ groups, and the shortest contact between those is H–O at 1.82 Å. Between atoms other than H it is O–N at 2.73 Å.", "No moments survive from a start with parallel spins.", "The band gap is indirect, from the zone-boundary point k = (0.5, 0.5, 0) to a point near k = (0.06, 0.04, 0.46). The least direct gap lies at a point near k = (0.04, 0.09, 0.16). Here k is in the reciprocal axes of the conventional cell."]}, "run_times": {"relaxation_and_ground_state": ["The learned potential PET-MAD, first guess at the structure, which DFT may not use (64 atoms): 33 s on 4 vCPUs (AMD EPYC).", "r²SCAN+rVV10 single point, 2 runs (64 atoms, 16 k-points, spin-polarised): 24 to 25 s each on 16 vCPUs (Intel Xeon).", "r²SCAN+rVV10 relaxation, 5 runs (64 atoms): from 10 s (16 k-points, 2 steps) to 82 s (16 k-points, 14 steps) on 16 vCPUs, summing to 3.7 min.", "r²SCAN+rVV10 single point with band energies, 3 runs (64 atoms, 16 k-points): from 44 s (bands at 23 k-points) to 70 s (bands at 44 k-points) on 16 vCPUs (Intel Xeon), summing to 2.8 min.", "Together these used 2.0 vCPU-hours."]}}